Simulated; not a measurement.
{"material": "amorphous SiO₂/largely crystalline HfO₂ with an oxide layer of 50% Be and 50% Ga", "family": "dipole layers between amorphous silica and largely crystalline hafnia", "design": {"dopant": "Be", "codopant": "Ga", "share": 50}, "added_cations_1e14_per_cm2": {"Be": 3.63, "Ga": 3.63}, "method": "Learned potentials made this structure. NEP89 quenched the two films, and PET-MAD relaxed them, and then, with every mass set to 25 u, melted the middle of the stack at 5000 K, held it at 3200 K for 4.5 ps, cooled it to 1400 K in 9 ps and then to 100 K, and relaxed it. r²SCAN at 500 eV (PAW, Γ point, dipole correction) then relaxed it for up to 12 steps, towards 0.12 eV/Å. Atoms tagged 0 stayed where the potentials put them, and those tagged 2 moved as one body. The undoped stacks' and crystalline oxides' values were calculated beforehand in the DFT code, with the same PAW files. A threshold shift is the vacuum step of a blank, which is the same stack with a layer of HfO₂, less this stack's.", "check_against_measurements": "This method missed its check: for six elements, differences between mean shifts were 0.32 V off, where 0.25 was allowed and predicting no change gives 0.44. That supports a large change's direction, and not its size. The other quantities are unchecked. No measured shift was compared for Be. No measured shift was compared for Ga.", "limits": "There is no silicon channel, gate metal or fixed charge, and the layer was put at the interface by hand. The potentials have no explicit long-range electrostatics. PET-MAD's energies favour large dipoles more than r²SCAN's do, so it probably exaggerates differences between layers. The slab's free faces can set its gap. The melt's height is fixed by an assumed volume for each oxide, which the added thickness mostly repeats.", "note": "This is one small glass. Its step scatters from glass to glass by 0.6 to 1.2 V, depending on the layer, so only the mean of many is a prediction. A state's shares are as the DFT code divides it among the atoms, and another division would give other shares.", "zero_of_the_shifts": "The blank only adds HfO₂ to HfO₂, which should shift nothing, yet its vacuum step lies 0.26 ± 0.05 V from that of the stack with no layer, for an unknown cause. So the zero of these shifts is unsure by about that much, and those from the blank were mostly more negative than the measured ones.", "threshold_shift_of_all_cells_V": {"mean": 0.03, "standard_error": 0.076, "cells": 126, "mean_from_the_stack_with_no_layer": 0.293}, "r2SCAN": {"vacuum_step_hafnia_less_silica_eV": -1.281, "slab_gap_eV": 3.528, "highest_filled_state_shares": {"O": 0.95, "Si": 0.0, "Hf": 0.03, "Be": 0.0, "Ga": 0.02}, "lowest_empty_state_shares": {"O": 0.45, "Si": 0.01, "Hf": 0.11, "Be": 0.01, "Ga": 0.42}, "threshold_shift_V": 0.051, "largest_force_left_eV_per_angstrom": 0.08, "dopants": {"Be": {"effective_coordination_number": 3.14, "oxygen_bond_angstrom": 1.575, "share_of_its_oxygens_on_Si": 0.18, "share_of_its_oxygens_on_Hf": 0.73}, "Ga": {"effective_coordination_number": 3.8, "oxygen_bond_angstrom": 1.85, "share_of_its_oxygens_on_Si": 0.0, "share_of_its_oxygens_on_Hf": 0.93}}, "Si_O_Si_bridges": 46, "oxygens_on_one_Si": 4, "O_O_bonds": 0}, "structure_from_the_learned_potentials": {"cell_angstrom": [10.5, 10.5, 28.0], "elements": "O Si O O Si Si O O O O O Si O Si O Si O O Si O O O O Si Si O Si O Si O Si O O O Si Si O O Si O O O Si O Si O Si Si Si O O O Si Si O O O Si O O O O O O O Si O O O O O O O O O Hf Hf O O O O O O O O Hf O O O O O O O Hf O O O O O O Hf Hf O O O O Hf O Hf Hf O O O Hf Hf O O O O Hf O O O Hf O Hf O O O Hf Hf Hf O Hf O Hf O Hf Hf Hf Hf O O Hf Be Ga Ga O O O Be Ga O O O O Be O O Ga Be O", "tags": "100000110010011000101101101111001010101110010001001100001110001000001010212211122222122112221212211112211111122111121221112122222222221111221111111111111111111111", "positions_angstrom": [[8.368, 9.469, 9.547], [5.124, 1.172, 6.152], [5.323, 3.706, 8.49], [8.865, 1.651, 5.855], [7.66, 2.62, 6.374], [10.136, 1.412, 6.825], [7.617, 1.355, 12.305], [3.684, 0.452, 10.292], [8.237, 4.099, 6.121], [4.528, 6.225, 8.496], [8.308, 4.958, 18.426], [8.641, 9.618, 7.982], [7.549, 8.554, 5.13], [3.403, 0.958, 11.809], [2.8, 2.441, 11.768], [0.167, 6.698, 8.516], [8.772, 8.165, 7.28], [3.753, 8.69, 8.957], [2.848, 9.97, 9.316], [9.89, 0.076, 7.703], [9.04, 4.17, 10.083], [3.096, 6.332, 14.558], [0.75, 8.021, 7.72], [9.715, 7.364, 11.478], [1.649, 9.115, 11.754], [2.434, 0.303, 8.016], [7.265, 8.731, 10.481], [8.174, 7.885, 11.512], [2.263, 3.714, 10.919], [3.362, 4.315, 9.892], [5.025, 7.752, 8.54], [9.002, 6.321, 5.311], [6.165, 1.804, 10.205], [10.246, 2.674, 7.853], [9.19, 1.726, 12.027], [6.013, 2.256, 8.687], [0.205, 8.455, 12.2], [3.163, 4.462, 7.092], [10.012, 2.939, 9.52], [2.09, 4.872, 12.014], [6.374, 9.822, 11.242], [3.552, 1.296, 5.772], [1.809, 5.321, 6.79], [2.748, 7.954, 11.926], [9.44, 5.14, 6.34], [1.423, 5.681, 8.343], [2.34, 0.419, 6.406], [8.769, 4.56, 11.696], [8.935, 7.883, 5.671], [7.305, 10.165, 7.257], [1.548, 9.511, 10.175], [9.416, 3.285, 12.476], [4.047, 4.688, 8.484], [1.264, 8.144, 6.17], [5.156, 1.198, 7.79], [0.493, 4.634, 6.07], [6.238, 7.835, 9.614], [6.278, 0.902, 11.544], [9.508, 1.642, 10.402], [9.471, 5.82, 7.817], [0.996, 1.225, 6.0], [10.416, 8.448, 5.267], [9.652, 5.886, 12.132], [2.024, 6.709, 5.924], [6.22, 2.295, 5.662], [6.49, 9.203, 6.209], [7.465, 2.416, 7.978], [5.609, 8.139, 7.064], [10.265, 7.157, 9.974], [2.268, 9.375, 5.883], [1.003, 3.279, 10.039], [5.518, 10.246, 5.474], [4.486, 4.992, 22.82], [3.159, 4.916, 18.631], [6.97, 10.241, 21.052], [8.445, 3.241, 22.439], [9.605, 6.75, 18.632], [5.729, 8.33, 19.134], [4.135, 1.15, 15.177], [1.72, 3.238, 21.053], [4.488, 8.49, 22.817], [6.967, 3.242, 21.057], [9.693, 3.25, 20.852], [4.488, 1.491, 22.817], [8.7, 7.191, 16.671], [5.855, 4.992, 21.347], [4.446, 10.243, 20.86], [3.577, 7.108, 16.886], [5.637, 4.985, 19.253], [1.72, 6.738, 21.056], [2.046, 1.486, 22.867], [9.74, 1.493, 22.805], [2.344, 10.42, 12.505], [0.607, 4.988, 21.338], [8.43, 8.505, 18.856], [7.3, 8.492, 22.868], [2.045, 4.986, 22.869], [0.216, 1.577, 19.309], [3.199, 8.486, 19.004], [3.648, 3.091, 16.689], [2.572, 1.219, 16.543], [0.61, 8.487, 21.336], [4.442, 6.743, 20.861], [6.056, 6.426, 17.246], [5.788, 8.463, 15.385], [0.422, 3.543, 17.2], [5.345, 2.901, 15.589], [5.729, 4.638, 14.656], [7.011, 8.36, 17.459], [0.61, 1.487, 21.336], [7.301, 1.49, 22.867], [3.212, 1.407, 18.496], [6.109, 3.54, 17.312], [9.877, 10.34, 18.641], [4.505, 3.156, 18.681], [2.046, 8.489, 22.867], [5.576, 1.506, 19.287], [6.969, 6.741, 21.057], [1.723, 10.239, 21.05], [3.297, 6.28, 12.669], [8.602, 1.57, 17.994], [6.004, 10.144, 17.403], [9.739, 4.994, 22.813], [9.527, 3.249, 18.772], [9.74, 8.49, 22.808], [8.446, 6.739, 22.44], [4.44, 3.246, 20.862], [9.693, 6.742, 20.851], [7.298, 4.991, 22.87], [3.191, 3.237, 22.446], [8.447, 10.24, 22.437], [5.858, 1.49, 21.345], [9.696, 10.242, 20.851], [3.193, 10.237, 22.443], [0.422, 8.503, 19.041], [4.897, 6.618, 15.333], [9.423, 2.089, 15.318], [4.387, 6.716, 18.71], [3.192, 6.737, 22.446], [5.858, 8.492, 21.345], [4.438, 10.232, 18.755], [3.467, 9.866, 16.798], [0.261, 4.958, 19.283], [1.917, 8.455, 17.361], [0.011, 1.459, 14.296], [9.734, 8.431, 15.85], [8.184, 1.128, 16.239], [7.251, 4.765, 12.166], [1.268, 1.924, 15.163], [8.675, 9.814, 16.54], [6.716, 4.953, 18.019], [1.525, 4.939, 17.866], [5.249, 6.417, 13.082], [10.142, 0.864, 12.975], [0.826, 6.589, 17.44], [4.919, 1.075, 12.449], [6.23, 5.212, 13.174], [0.918, 8.532, 15.508], [0.968, 10.425, 17.394], [5.246, 10.242, 15.666], [0.183, 2.718, 15.932], [6.597, 1.278, 15.394]]}, "structure_after_r2SCAN": {"cell_angstrom": [10.5, 10.5, 28.0], "elements": "O Si O O Si Si O O O O O Si O Si O Si O O Si O O O O Si Si O Si O Si O Si O O O Si Si O O Si O O O Si O Si O Si Si Si O O O Si Si O O O Si O O O O O O O Si O O O O O O O O O Hf Hf O O O O O O O O Hf O O O O O O O Hf O O O O O O Hf Hf O O O O Hf O Hf Hf O O O Hf Hf O O O O Hf O O O Hf O Hf O O O Hf Hf Hf O Hf O Hf O Hf Hf Hf Hf O O Hf Be Ga Ga O O O Be Ga O O O O Be O O Ga Be O", "tags": "100000110010011000101101101111001010101110010001001100001110001000001010212211122222122112221212211112211111122111121221112122222222221111221111111111111111111111", "positions_angstrom": [[8.365, 9.462, 9.546], [5.124, 1.172, 6.152], [5.323, 3.706, 8.49], [8.865, 1.651, 5.855], [7.66, 2.62, 6.374], [10.136, 1.412, 6.825], [7.663, 1.359, 12.281], [3.702, 0.452, 10.292], [8.237, 4.099, 6.121], [4.528, 6.225, 8.496], [8.438, 4.222, 18.152], [8.641, 9.618, 7.982], [7.549, 8.554, 5.13], [3.443, 0.929, 11.82], [2.857, 2.427, 11.812], [0.167, 6.698, 8.516], [8.772, 8.165, 7.28], [3.753, 8.69, 8.957], [2.854, 9.974, 9.316], [9.89, 0.076, 7.703], [9.231, 4.176, 10.066], [3.141, 6.212, 14.291], [0.75, 8.021, 7.72], [9.743, 7.307, 11.49], [1.71, 9.049, 11.722], [2.434, 0.303, 8.016], [7.283, 8.714, 10.49], [8.214, 7.875, 11.514], [2.263, 3.638, 10.901], [3.371, 4.328, 9.916], [5.025, 7.752, 8.54], [9.002, 6.321, 5.311], [6.175, 1.78, 10.194], [10.246, 2.674, 7.853], [9.242, 1.631, 11.923], [6.013, 2.256, 8.687], [0.299, 8.338, 12.205], [3.163, 4.462, 7.092], [10.077, 2.886, 9.491], [1.939, 4.819, 11.926], [6.4, 9.804, 11.276], [3.552, 1.296, 5.772], [1.809, 5.321, 6.79], [2.85, 7.911, 11.784], [9.44, 5.14, 6.34], [1.423, 5.681, 8.343], [2.34, 0.419, 6.406], [8.898, 4.445, 11.678], [8.935, 7.883, 5.671], [7.305, 10.165, 7.257], [1.549, 9.514, 10.167], [9.594, 3.157, 12.416], [4.047, 4.688, 8.484], [1.264, 8.144, 6.17], [5.156, 1.198, 7.79], [0.493, 4.634, 6.07], [6.235, 7.836, 9.625], [6.32, 0.894, 11.536], [9.448, 1.608, 10.289], [9.471, 5.82, 7.817], [0.996, 1.225, 6.0], [10.416, 8.448, 5.267], [9.637, 5.837, 12.159], [2.024, 6.709, 5.924], [6.22, 2.295, 5.662], [6.49, 9.203, 6.209], [7.465, 2.416, 7.978], [5.609, 8.139, 7.064], [10.267, 7.125, 9.979], [2.268, 9.375, 5.883], [1.109, 3.053, 9.974], [5.518, 10.246, 5.474], [4.622, 4.251, 22.568], [3.306, 4.169, 18.422], [7.106, 9.5, 20.8], [8.581, 2.5, 22.187], [9.741, 6.013, 18.367], [5.862, 7.616, 18.892], [4.218, 0.419, 14.957], [1.856, 2.497, 20.801], [4.624, 7.749, 22.564], [7.103, 2.501, 20.804], [9.829, 2.509, 20.6], [4.624, 0.75, 22.565], [8.839, 6.482, 16.443], [5.991, 4.251, 21.095], [4.582, 9.502, 20.608], [3.673, 6.307, 16.682], [5.797, 4.239, 18.99], [1.856, 5.997, 20.804], [2.182, 0.745, 22.615], [9.876, 0.752, 22.553], [2.418, 10.342, 12.494], [0.743, 4.247, 21.086], [8.565, 7.781, 18.622], [7.436, 7.751, 22.616], [2.181, 4.245, 22.616], [0.342, 0.838, 19.061], [3.331, 7.745, 18.754], [3.738, 2.376, 16.421], [2.659, 0.481, 16.311], [0.746, 7.746, 21.084], [4.578, 6.002, 20.609], [6.193, 5.734, 17.004], [5.916, 7.789, 15.154], [0.584, 2.792, 17.004], [5.392, 2.227, 15.271], [5.673, 4.039, 14.379], [7.15, 7.651, 17.226], [0.746, 0.746, 21.083], [7.437, 0.749, 22.614], [3.355, 0.675, 18.234], [6.21, 2.847, 16.982], [10.007, 9.614, 18.397], [4.657, 2.418, 18.406], [2.182, 7.748, 22.615], [5.712, 0.78, 19.028], [7.105, 6.0, 20.805], [1.859, 9.498, 20.798], [3.312, 6.148, 12.418], [8.722, 0.84, 17.766], [6.133, 9.434, 17.164], [9.875, 4.252, 22.56], [9.652, 2.517, 18.535], [9.876, 7.748, 22.556], [8.582, 5.998, 22.188], [4.576, 2.505, 20.61], [9.829, 6.001, 20.599], [7.434, 4.25, 22.618], [3.327, 2.496, 22.194], [8.582, 9.498, 22.185], [5.994, 0.749, 21.093], [9.832, 9.501, 20.599], [3.329, 9.496, 22.191], [0.555, 7.761, 18.776], [4.95, 6.016, 15.079], [9.5, 1.438, 15.136], [4.543, 5.971, 18.474], [3.328, 5.996, 22.194], [5.994, 7.75, 21.093], [4.558, 9.488, 18.505], [3.578, 9.12, 16.555], [0.393, 4.223, 19.039], [2.04, 7.7, 17.108], [0.074, 0.894, 14.077], [9.836, 7.738, 15.608], [8.248, 0.438, 16.02], [7.353, 4.466, 12.052], [1.348, 1.226, 14.944], [8.759, 9.114, 16.266], [6.848, 4.238, 17.732], [1.679, 4.2, 17.645], [5.246, 5.914, 12.842], [10.196, 0.601, 12.67], [0.969, 5.835, 17.196], [4.97, 1.116, 12.448], [6.194, 4.698, 12.957], [1.021, 7.832, 15.28], [1.095, 9.699, 17.158], [5.368, 9.557, 15.44], [0.291, 2.011, 15.744], [6.675, 0.59, 15.143]]}, "run_times": ["melt and quench of 2 cells with the learned potential PET-MAD, 64 runs (162 atoms): 2,162 to 5,181 s each on 4 vCPUs (AMD EPYC, Intel Xeon).", "r²SCAN relaxation, 127 runs (162 atoms): 99 to 544 s each on 16 vCPUs (AMD EPYC, Intel Xeon).", "HSE06 single point, 4 runs (162 atoms): 390 to 727 s each on 16 vCPUs (AMD EPYC, Intel Xeon)."]}